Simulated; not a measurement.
{"conductor": "Ir (fcc)", "boundary": "Σ3 (112)[1-10] symmetric tilt boundary", "disorientation_deg": 60.0, "guest": "P", "series": ["The resistance that guests add to the Σ3 (112)[1-10] symmetric tilt boundary of Ir (fcc)", "The resistance that P adds to conductors' grain boundaries"], "method": "Landauer transmission at zero bias between two semi-infinite perfect crystals, from plane-wave PAW DFT in our DFT code, in r²SCAN, PBEsol, LAK (the meta-GGA of Lebeda, Aschebrock and Kümmel) and PBEsol+SOC (with spin–orbit coupling), all on one structure. The junction's potential comes from a slab of 63 atoms, with about 15 Å or more of each crystal, k-points that span 38 Å or more, a Gaussian smearing of 0.1 eV and no search for lower electronic states. Each crystal's potential comes from a bulk run of its own. The plane waves fade out smoothly around 570 eV in r²SCAN, 330 eV in PBEsol, 570 eV in LAK and 330 eV in PBEsol+SOC. The conductance per area, G, is averaged over the electrons' energies at 300 K, with the atoms at rest, and is summed over 954 inequivalent k-points in r²SCAN, which the program refined. With G₁ and G₂ the perfect crystals' ballistic conductances, the specific resistance is 1/G − (1/G₁ + 1/G₂)/2, a formula that takes the arriving electrons' directions to be randomised. 1 fΩ m² is 10⁻¹⁵ Ω m². Those sizes and methods are of the cell with 5.52 guests per nm². The clean boundary has the same cutoffs, in its own repeat.", "structure_found_by": "The clean boundary is flat, ordered and at 0 K. 2,336 trials on interatomic potentials, ranked by the learned potential PET-MAD, proposed its forms. r²SCAN relaxed the best in a periodic bicrystal, whose boundaries are about 13 Å apart, and this is the lowest that ended soundly, or the simplest that ties with it. It was then set between two perfect crystals at r²SCAN's lattice, which were held at the offset of that bicrystal's grains, and r²SCAN relaxed the 19 Å between them again, in a slab with about 7 Å or more of each. At 1.38 guests per nm², a learned potential proposed the guest's sites, r²SCAN relaxed 6 of them, and the lowest sound one was taken. Each denser cell starts from that site in a smaller repeat, with no new search, so it needn't be the lowest form at its coverage, and whether it would form wasn't calculated. Every cell was relaxed as a bicrystal with guests at one of its two boundaries, whose grains could part and slide, and then between perfect crystals as the clean one was. The guests are an ordered array, and not a random one. The dilute guest had no moment over 0.1 μB, so no cell has spin.", "tests": "On 15 ordered grain boundaries in 11 conductors, 25 Å of each crystal in the slab changed the resistance by at most 0.5%. Relaxing a region about 10 Å thicker around each of those boundaries changed its resistance by at most 2%. As a second code, SIESTA with TBtrans repeated 200 of our smaller ordered boundaries in PBEsol, on the same structures and by the same formula. Of those, 95 had a guest, and 183 were drawn at random. It gave no result on 2 more. Our DFT code's whole resistance differed from SIESTA's by a median 1.3%, and by at most 20%. In seven null tests, in which the guest was the host's own atom in a shaken supercell, the resistance came within 1.5% of the clean boundary's, and our margin for a real change is twice that. Without the refined run, what the guests add in the main method moved by a median 0.2% of the clean boundary's resistance, and by at most 3%, in 51 cells of 19 cases. A null test at copper's coherent twin was then 3.6% off, so without that run the margin is 7% at a boundary that reflects under a tenth.", "lab_check": "We found no usable measurement of what a known amount of an impurity adds to a boundary's resistance. On elemental metals' clean boundaries this method missed its lab check, as in earlier studies, since real polycrystals resisted up to several times as much.", "the_dilute_site": {"about": "In r²SCAN, PBEsol and RPBE, on r²SCAN's structures, scaled to each method's lattice, at a fixed length and at 0 K. A negative energy favours the boundary over the guest's lowest site in the bulk. In 20 tests, twice the area moved such an energy by about 0.04 eV on average (3 to 6% of the mean size), and by 0.2 eV at most. The lab check above isn't of these energies.", "sort": "an added atom", "distance_from_the_boundary's_plane_A": 0.47, "segregation_energy_eV": {"r²SCAN": -1.37, "PBEsol": -1.23, "RPBE": -1.26}}, "by_coverage": [{"guests_per_nm2": 1.38, "guests'_spacing_along_their_rows_and_between_those_A": [8.6, 8.4], "doubts": ["Some of these results are doubtful; see the notes after them."], "results": {"r²SCAN": {"specific_resistance_fOhm_m2": 0.515, "conductance_per_fOhm_m2": 0.9834, "perfect_crystal's_ballistic_conductance_per_fOhm_m2": 1.99, "percent_of_channels_reflected": 50.6, "program's_estimate_of_the_k_sum's_error_in_the_conductance_percent": 0.9}, "PBEsol": {"specific_resistance_fOhm_m2": 0.502, "conductance_per_fOhm_m2": 1.001, "perfect_crystal's_ballistic_conductance_per_fOhm_m2": 2.01, "percent_of_channels_reflected": 50.2, "program's_estimate_of_the_k_sum's_error_in_the_conductance_percent": 0.9}, "LAK": {"specific_resistance_fOhm_m2": 0.539, "conductance_per_fOhm_m2": 0.9533, "perfect_crystal's_ballistic_conductance_per_fOhm_m2": 1.96, "percent_of_channels_reflected": 51.4, "program's_estimate_of_the_k_sum's_error_in_the_conductance_percent": 0.9}, "PBEsol+SOC": {"specific_resistance_fOhm_m2": 0.546, "conductance_per_fOhm_m2": 0.9327, "perfect_crystal's_ballistic_conductance_per_fOhm_m2": 1.9, "percent_of_channels_reflected": 50.9, "program's_estimate_of_the_k_sum's_error_in_the_conductance_percent": 0.9}}, "clean_boundary's_specific_resistance_fOhm_m2": {"r²SCAN": 0.575, "PBEsol": 0.563, "LAK": 0.603, "PBEsol+SOC": 0.602}, "added_resistance_fOhm_m2": {"r²SCAN": -0.06, "PBEsol": -0.06, "LAK": -0.064, "PBEsol+SOC": -0.056}, "added_as_percent_of_the_clean": {"r²SCAN": -10, "PBEsol": -11, "LAK": -11, "PBEsol+SOC": -9}, "agreement": "All 4 methods with a value have it lower the resistance, by 9% to 11%.", "in_r²SCAN": {"guest's_neighbours_within_1.25_times_its_shortest_bonds_A": {"Ir": [2.2, 2.23, 2.23, 2.33, 2.33, 2.41, 2.41]}, "widening_over_the_clean_boundary_A": 0.13, "grains'_slide_from_the_start_A": 0.02, "largest_change_in_a_distance_under_3.5_A_from_the_start_A": 0.02, "guest's_Bader_charge_e": 0.42}, "notes_on_the_results": {"doubts": ["In r²SCAN and PBEsol and LAK and PBEsol+SOC this cell or the clean one lacks the second, refined self-consistent run, so their difference is less sure."]}}, {"guests_per_nm2": 2.76, "guests'_spacing_along_their_rows_and_between_those_A": [5.4, 6.7], "doubts": ["Some of these results are doubtful; see the notes after them."], "results": {"r²SCAN": {"specific_resistance_fOhm_m2": 0.463, "conductance_per_fOhm_m2": 1.038, "perfect_crystal's_ballistic_conductance_per_fOhm_m2": 2.0, "percent_of_channels_reflected": 48.1, "program's_estimate_of_the_k_sum's_error_in_the_conductance_percent": 0.8}, "PBEsol": {"specific_resistance_fOhm_m2": 0.455, "conductance_per_fOhm_m2": 1.05, "perfect_crystal's_ballistic_conductance_per_fOhm_m2": 2.01, "percent_of_channels_reflected": 47.8, "program's_estimate_of_the_k_sum's_error_in_the_conductance_percent": 0.8}, "LAK": {"specific_resistance_fOhm_m2": 0.482, "conductance_per_fOhm_m2": 1.009, "perfect_crystal's_ballistic_conductance_per_fOhm_m2": 1.97, "percent_of_channels_reflected": 48.7, "program's_estimate_of_the_k_sum's_error_in_the_conductance_percent": 0.8}, "PBEsol+SOC": {"specific_resistance_fOhm_m2": 0.499, "conductance_per_fOhm_m2": 0.9748, "perfect_crystal's_ballistic_conductance_per_fOhm_m2": 1.9, "percent_of_channels_reflected": 48.7, "program's_estimate_of_the_k_sum's_error_in_the_conductance_percent": 0.9}}, "clean_boundary's_specific_resistance_fOhm_m2": {"r²SCAN": 0.575, "PBEsol": 0.563, "LAK": 0.603, "PBEsol+SOC": 0.602}, "added_resistance_fOhm_m2": {"r²SCAN": -0.111, "PBEsol": -0.108, "LAK": -0.121, "PBEsol+SOC": -0.102}, "added_as_percent_of_the_clean": {"r²SCAN": -19, "PBEsol": -19, "LAK": -20, "PBEsol+SOC": -17}, "agreement": "All 4 methods with a value have it lower the resistance, by 17% to 20%.", "in_r²SCAN": {"guest's_neighbours_within_1.25_times_its_shortest_bonds_A": {"Ir": [2.22, 2.25, 2.25, 2.36, 2.36, 2.44, 2.44, 2.75]}, "widening_over_the_clean_boundary_A": 0.27, "grains'_slide_from_the_start_A": 0.08, "largest_change_in_a_distance_under_3.5_A_from_the_start_A": 0.26, "guest's_Bader_charge_e": 0.35}, "notes_on_the_results": {"doubts": ["In r²SCAN and PBEsol and LAK and PBEsol+SOC this cell or the clean one lacks the second, refined self-consistent run, so their difference is less sure."]}}, {"guests_per_nm2": 5.52, "guests'_spacing_along_their_rows_and_between_those_A": [2.7, 6.7], "doubts": ["Some of these results are doubtful; see the notes after them."], "results": {"r²SCAN": {"specific_resistance_fOhm_m2": 0.673, "conductance_per_fOhm_m2": 0.8524, "perfect_crystal's_ballistic_conductance_per_fOhm_m2": 2.0, "percent_of_channels_reflected": 57.3, "program's_estimate_of_the_k_sum's_error_in_the_conductance_percent": 0.8}, "PBEsol": {"specific_resistance_fOhm_m2": 0.634, "conductance_per_fOhm_m2": 0.8843, "perfect_crystal's_ballistic_conductance_per_fOhm_m2": 2.01, "percent_of_channels_reflected": 56.0, "program's_estimate_of_the_k_sum's_error_in_the_conductance_percent": 0.8}, "LAK": {"specific_resistance_fOhm_m2": 0.727, "conductance_per_fOhm_m2": 0.8092, "perfect_crystal's_ballistic_conductance_per_fOhm_m2": 1.96, "percent_of_channels_reflected": 58.8, "program's_estimate_of_the_k_sum's_error_in_the_conductance_percent": 0.8}, "PBEsol+SOC": {"specific_resistance_fOhm_m2": 0.703, "conductance_per_fOhm_m2": 0.8137, "perfect_crystal's_ballistic_conductance_per_fOhm_m2": 1.9, "percent_of_channels_reflected": 57.2, "program's_estimate_of_the_k_sum's_error_in_the_conductance_percent": 0.9}}, "clean_boundary's_specific_resistance_fOhm_m2": {"r²SCAN": 0.575, "PBEsol": 0.563, "LAK": 0.603, "PBEsol+SOC": 0.602}, "added_resistance_fOhm_m2": {"r²SCAN": 0.098, "PBEsol": 0.071, "LAK": 0.124, "PBEsol+SOC": 0.102}, "added_as_percent_of_the_clean": {"r²SCAN": 17, "PBEsol": 13, "LAK": 20, "PBEsol+SOC": 17}, "agreement": "All 4 methods with a value have it raise the resistance, by 13% to 20%.", "in_r²SCAN": {"guest's_neighbours_within_1.25_times_its_shortest_bonds_A": {"Ir": [2.23, 2.29, 2.29, 2.41, 2.42, 2.42], "P": [2.72, 2.72]}, "widening_over_the_clean_boundary_A": 0.56, "grains'_slide_from_the_start_A": 0.53, "largest_change_in_a_distance_under_3.5_A_from_the_start_A": 0.54, "guest's_Bader_charge_e": 0.34}, "notes_on_the_results": {"doubts": ["From its start at the searched site the grains slid by 0.5 Å, and neighbours' distances changed by up to 0.5 Å. So the boundary has changed its form, and the added resistance includes that.", "In r²SCAN and PBEsol and LAK and PBEsol+SOC this cell or the clean one lacks the second, refined self-consistent run, so their difference is less sure."]}}], "the_boundary": {"about": "In r²SCAN, for the clean boundary in the periodic bicrystal. A bond joins atoms within 3.28 Å. An atom is disturbed if its neighbours lie, as a root mean square, over a tenth of the shortest bond from their places in either grain.", "lattice_constants_A": [3.845, 3.845, 3.845], "energy_J_m2": 0.97, "excess_volume_A3_per_A2": 0.23, "repeat's_area_A2": 18.1, "the_boundary's_plane_is": "a glide plane", "disturbed_atoms_per_nm2": 33.1, "net_bonds_missing_per_nm2": 22.1, "shortest_distances_A": {"bicrystal": {"Ir–Ir": 2.62}, "bulk": {"Ir–Ir": 2.72}}}, "structure_at_5.52_guests_per_nm2": {"guest's_place_among_the_atoms_between_counted_from_0": 11, "repeat_in_the_plane_A": [[2.7188, 0.0, 0.0], [0.0, 6.6597, 0.0]], "lower_crystal": {"fills_the_heights_below_A": 3.24, "vectors_A": [[-2.7188, 0.0, 0.0], [0.0, -6.6597, 0.0], [1.3594, -2.2199, 0.7849]], "atoms_A": [["Ir", 2.037, 3.909, 6.772]]}, "atoms_between_A": [["Ir", 2.037, 6.123, 3.641], ["Ir", 0.678, 3.896, 4.417], ["Ir", 2.037, 1.678, 5.213], ["Ir", 0.678, 6.12, 5.976], ["Ir", 2.037, 3.902, 6.779], ["Ir", 0.677, 1.687, 7.58], ["Ir", 2.037, 6.118, 8.302], ["Ir", 0.677, 3.9, 9.14], ["Ir", 2.037, 1.687, 9.896], ["Ir", 0.677, 6.201, 10.729], ["Ir", 2.037, 3.755, 11.532], ["P", 2.036, 5.936, 12.551], ["Ir", 0.677, 1.769, 12.692], ["Ir", 0.678, 4.387, 13.813], ["Ir", 2.037, 0.166, 14.593], ["Ir", 0.677, 2.252, 15.44], ["Ir", 2.037, 4.476, 16.169], ["Ir", 0.677, 0.037, 16.986], ["Ir", 2.036, 2.285, 17.758], ["Ir", 0.677, 4.497, 18.538], ["Ir", 2.036, 0.05, 19.326], ["Ir", 0.677, 2.267, 20.105], ["Ir", 2.036, 4.483, 20.9], ["Ir", 0.677, 0.047, 21.682], ["Ir", 2.036, 2.27, 22.46]], "upper_crystal": {"fills_the_heights_above_A": 22.861, "vectors_A": [[2.7188, 0.0, 0.0], [0.0, 6.6597, 0.0], [-1.3594, 2.2199, 0.7849]], "atoms_A": [["Ir", 2.036, 0.053, 19.329]]}}, "run_times": ["r²SCAN relaxation between two leads, in our DFT code, 2 runs (42 to 43 atoms): 56 to 136 s each on 16 vCPUs (AMD EPYC).", "r²SCAN relaxation of a bicrystal and its third vector, in our DFT code, 2 runs (128 to 129 atoms): 101 to 193 s each on 32 vCPUs (AMD EPYC 9755, Intel Xeon).", "r²SCAN relaxation between two leads, in our DFT code, 2 runs (85 to 169 atoms): 366 to 992 s each on 32 vCPUs (AMD EPYC 9755).", "r²SCAN transmission in our DFT code, 2 runs (125 to 249 atoms): 119 to 327 s each on one H100.", "PBEsol transmission in our DFT code, 2 runs (125 to 249 atoms): 94 to 259 s each on one H100.", "LAK transmission in our DFT code, 2 runs (125 to 249 atoms): 120 to 370 s each on one H100.", "PBEsol+SOC transmission in our DFT code, 2 runs (125 to 249 atoms): 448 to 1,424 s each on one H100.", "r²SCAN transmission in our DFT code, 2 runs (62 to 63 atoms): 892 to 1,815 s each on 16 vCPUs (Intel Xeon, Intel Xeon Platinum 8488C).", "PBEsol transmission in our DFT code, 2 runs (62 to 63 atoms): 503 to 983 s each on 16 vCPUs (Intel Xeon, Intel Xeon 6975P-C).", "LAK transmission in our DFT code, 2 runs (62 to 63 atoms): 877 to 2,475 s each on 16 vCPUs (Intel Xeon Platinum 8488C).", "PBEsol+SOC transmission in our DFT code, 2 runs (62 to 63 atoms): 1,005 to 3,996 s each on 32 vCPUs (AMD EPYC, AMD EPYC 9755).", "r²SCAN relaxation of a bicrystal and its third vector, in our DFT code, 4 runs (32 to 65 atoms): 42 to 186 s each on 16 vCPUs (AMD EPYC, Intel Xeon, Intel Xeon 6975P-C)."]}